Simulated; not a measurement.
{"formula": "Tl5FeCl8", "space_group": "F-43m", "property": "electric field gradients and quadrupole couplings", "method": {"name": "r²SCAN+U+rVV10 (U = 2.5 eV on Fe)", "program": "dft", "known_error": "In our tests on 74 crystals, none a known magnet or with a U, 83 quadrupole couplings lay typically 10% from the measured ones, but small ones can be far off, and in four salts with nearly degenerate d orbitals Fe's Mössbauer splittings were mostly 1.6 to 3 times too large."}, "notes": ["The gradients are for atoms at rest. Vzz is the tensor's principal value of largest size. A coupling is the size of eQVzz/h, for the isotope's tabulated quadrupole moment Q (Stone, IAEA, INDC(NDS)-0833, 2021). A site's number counts its element's sites in the structure's order.", "Spin–orbit coupling is left out, which can move the gradients at and beside Tl. In our tests it moved some heavy elements' by next to nothing, and Bi's in Bi₂Se₃ by over half.", "The gradients are those of the magnetic state, whose order, uneven filling of the orbitals or slight distortion can give a site a gradient or an asymmetry that the structure's symmetry forbids. Where it makes a site's atoms differ, the largest is given. An NQR line leaves out the hyperfine field of that order, which would split it.", "The remaining notes are on the crystal's structure and ground state.", "In our tests on five chlorides and bromides, the gap in r²SCAN with a U was up to 1.5 eV too narrow.", "r²SCAN+U+rVV10 can choose the wrong magnetic order, or give one to a crystal that really has none."], "values": {"sites": {"Tl1": {"Vzz_1e21_V_per_m2": 0.0}, "Tl2": {"Vzz_1e21_V_per_m2": -9.15, "asymmetry": 0.0}, "Fe": {"Vzz_1e21_V_per_m2": 0.005, "asymmetry": 0.0}, "Cl1": {"Vzz_1e21_V_per_m2": 9.94, "asymmetry": 0.0, "Vzz_axis": "along ⟨111⟩ (towards a neighbouring Fe)", "isotope": "35Cl", "quadrupole_coupling_size_MHz": 19.6, "highest_NQR_line_MHz": 9.82}, "Cl2": {"Vzz_1e21_V_per_m2": 0.18, "asymmetry": 0.02, "Vzz_axis": "along ⟨111⟩ (towards a neighbouring Tl)", "isotope": "35Cl", "quadrupole_coupling_size_MHz": 0.355, "highest_NQR_line_MHz": 0.178}}}, "structure": {"cell": {"a": 12.46}, "sites": [["Tl", "4a", 0, 0, 0], ["Tl", "16e", 0.6225, 0.6225, 0.6225], ["Fe", "4c", 0.25, 0.25, 0.25], ["Cl", "16e", 0.3523, 0.3523, 0.3523], ["Cl", "16e", 0.8595, 0.8595, 0.8595]], "relaxed_in": "r²SCAN+U+rVV10 (U = 2.5 eV on Fe)", "starting_structure": "a calculated one from the Alexandria database"}, "ground_state": {"method": "r²SCAN+U+rVV10", "program": "dft", "energy_above_hull_meV_per_atom": 87, "magnetic_order": "antiferromagnetic"}, "notes_on_the_results": {"notes": ["By Löwdin's projections, Cl1's p orbital along the axis of Vzz holds 1.73 electrons, and the two across it 1.89 each on average; Cl2's p orbital along the axis of Vzz holds 1.80 electrons, and the two across it 1.82 each on average. These counts move charge from anions to cations, so they compare only between sites with like neighbours, and to about 0.03 electron. In our tests an imbalance of under 0.2 electron followed the gradient poorly.", "We haven't compared a gradient at Tl2 with measurement, so the known error doesn't cover it.", "The remaining notes are on the crystal's structure and ground state.", "The spins lie 8.8 Å or more apart and hardly couple, so they would be paramagnetic at all but the lowest temperatures."]}, "run_times": {"this_property": ["r²SCAN+U+rVV10 single point with electric field gradients (28 atoms, 54 k-points, spin-polarised): 1.9 min on 16 vCPUs (Intel Xeon).", "r²SCAN+U+rVV10 single point (28 atoms, 54 k-points, spin-polarised): 46 s on 16 vCPUs (AMD EPYC).", "Together these used 42 vCPU-minutes."]}}